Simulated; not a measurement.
{"formula": "TlTeF5", "space_group": "Pnma", "property": "lattice thermal conductivity", "of": {"temperature_K": 300}, "method": {"name": "the phonons' Boltzmann equation with three-phonon, four-phonon and isotope scattering, and wave-like tunnelling between branches, on forces from r²SCAN+rVV10", "program": "The DFT code, phono3py 4.13 and FourPhonon 1.3, with our own scripts for the force constants", "known_error": "In our tests near 300 K, some in PBEsol, crystals that were too anharmonic for this method or had imaginary modes came out at 0.3 to 4 times the measured value."}, "notes": ["An element's sites are numbered in the order in which the structure lists them.", "Wavevectors q are in the reciprocal axes of the conventional cell.", "The vibrations are calculated without spin–orbit coupling, which can shift them with such heavy atoms.", "The remaining notes are on the crystal's structure and ground state.", "Without spin–orbit coupling, the gap in r²SCAN+rVV10 of a halide of Tl or Pb is typically about 10% too narrow.", "With spin–orbit coupling a gap in r²SCAN+rVV10 is usually too narrow, so it needn't be nearer the real one than the gap without."], "caution": "Some of these results are doubtful; see the notes after them.", "structure": {"cell": {"a": 16.563, "b": 6.104, "c": 4.615}, "sites": [["Tl", "4c", 0.0596, 0.25, 0.1858], ["Te", "4c", 0.3336, 0.25, 0.0358], ["F", "4c", 0.4262, 0.25, 0.7856], ["F", "8d", 0.0965, 0.5147, 0.7086], ["F", "8d", 0.1991, 0.5294, 0.2464]], "relaxed_in": "r²SCAN+rVV10", "starting_structure": "a measured one from the Crystallography Open Database"}, "values": {"conductivity_W_per_m_K": null}, "ground_state": {"method": "r²SCAN+rVV10", "program": "dft", "energy_above_hull_meV_per_atom": 0, "magnetic_order": "none"}, "notes_on_the_results": {"notes": ["The conductivity isn't settled, since at 300 K the calculated widths of its phonons are on average 13.1% of their frequencies, and we trust this perturbation theory only up to 8%. Without four-phonon scattering, whose calculated rates are unsure once they are so high, the mean width would be 6.5%. The fitted force constants give no imaginary phonon.", "Much of the heat would pass by tunnelling between modes, which this method overestimates in a crystal of weakly bound layers, chains or molecules. The solution itself came to 0.45 W/(m K), as a mean over directions. That and the figures below may be far off, and count as no values. In our tests, crystals that were too anharmonic mostly came out at 0.4 to 0.9 times their measured conductivities, but CuI at 4 times. The force constants were fitted to the forces in 50 randomly displaced supercells, with Born charges found by perturbation theory with r²SCAN.", "By direction, the solution came to 0.37 W/(m K) along a, 0.50 along b and 0.48 along c. The lowest isn't settled, since much of it is tunnelling between modes, which this method overestimates across weakly bound layers or chains.", "The heat capacity is 2.18 MJ/(m³ K). In displacements as large as classical thermal motion's, the cubic forces are 17% of the harmonic ones. The strongest bonds set that figure, which says little of a loosely held atom. Over all the modes, most of which carry little heat, the phonons' widths are on average 13.1% of their frequencies, and would be 6.5% without four-phonon scattering. Four-phonon collisions make 29% of the scattering of those that carry the heat.", "Half of the heat is carried by phonons below 27 cm⁻¹, and nine tenths below 421, in a spectrum that reaches 594 and whose widest gap runs from 348 to 412. Half is carried by free paths of over 2.3 nm, in modes that hold 1.5% of the heat capacity. Half is carried by phonons that are faster than 1.1 km/s, and half by those that live longer than 2.2 ps. These medians follow whichever modes still carry the heat, so more scattering can raise them.", "By frequency, in steps of 50 cm⁻¹ from zero, the shares of the heat are 67, 6, 2, 1, 2, 6, 5, 0, 5 and 4%, with 2% above 500. By branch, counted from the lowest at each wavevector, the first 6 carry 17, 13, 14, 6, 9 and 2%, and the other 78 together 39%.", "These are the 8 modes with the largest shares of the heat on this mesh of 189 wavevectors, each with its number of equivalent wavevectors, its frequency, speed and lifetime, and their joint share: branch 3 at q = (0, 0, 1/9), ×2, 17 cm⁻¹, 2.1 km/s, 7.6 ps, 3.1%; branch 3 at q = (0, 1/7, 0), ×2, 17 cm⁻¹, 2.0 km/s, 9.0 ps, 3.1%; branch 5 at q = (1/3, 0, 1/9), ×4, 23 cm⁻¹, 2.0 km/s, 4.5 ps, 2.6%; branch 5 at q = (1/3, 1/7, 0), ×4, 24 cm⁻¹, 2.1 km/s, 3.6 ps, 2.3%; branch 1 at q = (1/3, 0, 1/9), ×4, 13 cm⁻¹, 1.2 km/s, 10 ps, 2.2%; branch 1 at q = (1/3, 1/7, 1/9), ×8, 15 cm⁻¹, 1.1 km/s, 6.8 ps, 2.1%; branch 2 at q = (1/3, 0, 0), ×2, 9 cm⁻¹, 1.2 km/s, 15 ps, 1.8%; branch 1 at q = (1/3, 0, 0), ×2, 8 cm⁻¹, 1.3 km/s, 15 ps, 1.8%. The modes nearest Γ also stand for the longer waves that the mesh misses, so their shares, and those of the lowest frequencies, depend on the mesh. The four-phonon rates are sampled at random, so the lifetime and share of a mode that is scattered mostly that way can be far off.", "It would be 24% higher without four-phonon scattering, the same with one isotope of each element, and the same by relaxation times, which treat every collision as resisting the flow. Tunnelling between modes gives 54% of it, or 0.25 W/(m K), which is left out of the shares of the heat above. Our own correction for the longest sound waves, which phono3py's mesh samples poorly, gives 6% of the conductivity. In grains of 100 nm, whose walls scatter every phonon, it is 0.44 W/(m K), or 98% as much. That includes 0.25 W/(m K) of tunnelling, which was calculated again with the walls' scattering added to the modes' widths. Of the heat in those grains, tunnelling aside, half is carried below 29 cm⁻¹ and nine tenths below 424, and the lowest three branches carry 41%. Tunnelling isn't calculated again for the mean values without four-phonon scattering and with one isotope of each element, but is held at 0.25 W/(m K).", "By the fitted force constants, the lowest optical mode at Γ is 21 cm⁻¹, moving the atoms mostly along c, with 46% of its kinetic energy on Tl, 32% on Te and 23% on F; and the lowest mode of the waves that double the cell, at q = (1/2, 0, 0), is 13 cm⁻¹, moving the atoms mostly along b, with 47% of its kinetic energy on Tl, 30% on Te and 23% on F (11% on F3). Under 40 cm⁻¹ the fit can be off by tens of cm⁻¹, and can hide a weak instability. A mode can be low because its atoms are heavy, so these shares needn't show which atom is held most loosely.", "At 300 K its phonons are strongly damped. Heat then also shifts their frequencies, which is left out, and can change the value by a third or more.", "A separate calculation of its harmonic spectrum, by frozen waves, found no imaginary mode at its own wavevectors.", "The remaining notes are on the crystal's structure and ground state.", "Its volume ends 7% smaller than in the measured structure from which it began. The calculation leaves out thermal and zero-point expansion."]}, "run_times": {"this_property": ["Drawing of randomly displaced supercells: 2 s on 4 vCPUs (AMD EPYC).", "r²SCAN+rVV10 single point, 54 runs: from 7 s (84 atoms, 4 k-points) to 24 s (140 atoms, 3 k-points) on 16 vCPUs (AMD EPYC), summing to 15 min.", "r²SCAN DFPT permittivity and Born charges with their ground state (28 atoms, 24 k-points, further k-points of its own for the field's response): 26 s on 16 vCPUs (AMD EPYC).", "phono3py and FourPhonon, phonon Boltzmann transport with three-phonon scattering and randomly sampled four-phonon processes, after a fit of force constants to given forces (28 atoms, 189 three-phonon q-points): 5.1 min on 16 vCPUs (Intel Xeon).", "Together these used 5.4 vCPU-hours."]}}